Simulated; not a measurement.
{"formula": "Ti2Co2BiSb", "space_group": "Pm", "property": "relaxed structure and formation energy", "method": {"name": "r²SCAN", "program": "dft", "known_error": "On compounds other than oxides and halides in our tests, it missed measured formation enthalpies by 0.06 eV per atom and volumes by 1.6% on average. Its competing phases and elements may have used any of our builds. Put on one zero, their energies agreed within 0.13 meV per atom in nine of ten, but about one magnetic run in fifty ended in another state."}, "notes": ["A learned potential took the relaxation's first steps, and DFT finished it. No distortion of lower symmetry was looked for, except any that an order of spins or orbitals brings, so the crystal may be unstable against one.", "The values with spin–orbit coupling rest on a further run, with no atom moved. All the others leave it out. In our tests on four compounds of Pb, formation energies lay 0.12 eV per atom below measured enthalpies on average without the coupling, and 0.03 below with it.", "The hull is built from a list of measured and predicted phases of these elements, in the same method. Most of those were relaxed by a learned potential and then loosely by DFT, which in a few left the potential's cell as it was.", "In our tests the cohesive energies of 22 transition metals missed by 0.4 eV per atom on average, and a compound carries its elements' errors in proportion.", "Without spin–orbit coupling, which lowers free atoms of Tl, Pb, Bi and Po, the cohesive energy is too high.", "A label such as Ti1 counts that element's sites, in the structure's order.", "Our list of phases has no other structure of this formula, so none was compared.", "r²SCAN puts the magnetic metals Cr, Fe and Co too low in energy beside many of their compounds, so one that has been made can seem unstable, most of all where that element is among its competing phases. In our tests, the formation energies of CoSb, Co₂P, Zr₂Co, HfCo₂, FeGe, FeSi and Cr₃Si lay about 0.1 to 0.2 eV per atom above measured ones, but those of Pt's alloys with Cr or Fe (CrPt₃, FePt, FePt₃ and Fe₃Pt) lay about as far below."], "caution": "Some of these results are doubtful; see the notes after them.", "values": {"formation_energy_eV_per_atom": -0.463, "energy_above_hull_meV_per_atom": 2, "cohesive_energy_eV_per_atom": 4.4, "band_gap_eV": 1.08, "gap_is_direct": true, "least_direct_gap_eV": 1.08, "density_g_per_cm3": 8.71, "volume_Å3_per_atom": 17.29, "magnetic_order": "none", "formation_energy_with_spin_orbit_eV_per_atom": -0.439, "band_gap_with_spin_orbit_eV": 1.05, "least_direct_gap_with_spin_orbit_eV": 1.05, "dimensions_of_bonding": 3, "is_polar": true, "nearest_neighbours_Å": {"Ti–Co": 2.47, "Co–Sb": 2.52, "Co–Bi": 2.57}, "neighbours": {"Ti1 and Ti6": "4 Co at 2.52 to 2.61 Å, 2 Sb at 2.94 to 2.97 Å and 4 Bi at 2.96 to 3.00 Å", "Ti2": "4 Co (2 at 2.50 and 2 at 2.55 Å), 5 Sb (1 at 2.93, 2 at 2.94 and 2 at 2.95 Å) and 1 Bi at 2.98 Å", "Ti3 and Ti8": "4 Co at 2.47 to 2.64 Å, 4 Sb at 2.93 to 2.96 Å and 2 Bi at 2.95 to 2.97 Å", "Ti4 and Ti5": "4 Co at 2.51 to 2.70 Å, 3 Sb at 2.92 to 2.94 Å and 3 Bi at 2.98 to 2.99 Å", "Ti7": "4 Co (3 at 2.57 and 1 at 2.58 Å), 1 Sb at 2.94 Å and 5 Bi (4 at 2.97 and 1 at 3.00 Å)", "Co1, Co2 and Co8": "4 Ti at 2.47 to 2.60 Å, 3 Sb at 2.53 to 2.56 Å and 1 Bi at 2.60 to 2.63 Å", "Co3, Co6 and Co7": "4 Ti at 2.51 to 2.64 Å, 2 Sb at 2.52 to 2.53 Å and 2 Bi at 2.59 to 2.60 Å", "Co4": "4 Bi (2 at 2.57 and 2 at 2.58 Å) and 4 Ti (2 at 2.57, 1 at 2.61 and 1 at 2.63 Å)", "Co5": "4 Ti (1 at 2.52, 2 at 2.55 and 1 at 2.70 Å), 1 Sb at 2.52 Å and 3 Bi (2 at 2.58 and 1 at 2.60 Å)", "Bi1, Bi2, Bi3 and Bi4": "4 Co at 2.57 to 2.63 Å and 6 Ti at 2.95 to 3.00 Å", "Sb1, Sb2, Sb3 and Sb4": "4 Co at 2.52 to 2.56 Å and 6 Ti at 2.92 to 2.97 Å"}, "lowest_mixture_of_other_formulas": [{"formula": "TiCoSb", "space_group": "F-43m", "share_of_atoms": 0.5, "formation_energy_eV_per_atom": -0.658, "structure_is_from": "the Materials Project"}, {"formula": "TiCo", "space_group": "Pm-3m", "share_of_atoms": 0.333, "formation_energy_eV_per_atom": -0.408, "structure_is_from": "the Materials Project"}, {"formula": "Bi", "share_of_atoms": 0.167}], "energy_above_that_mixture_meV_per_atom": 2}, "structure": {"cell": {"a": 10.252, "b": 4.182, "c": 10.267, "beta": 109.5}, "sites": [["Ti", "1a", 0, 0, 0], ["Ti", "1a", 0.2448, 0, 0.7509], ["Ti", "1a", 0.4966, 0, 0.5038], ["Ti", "1a", 0.7462, 0, 0.2584], ["Ti", "1b", 0.1218, 0.5, 0.3845], ["Ti", "1b", 0.3713, 0.5, 0.1278], ["Ti", "1b", 0.6197, 0.5, 0.8759], ["Ti", "1b", 0.8744, 0.5, 0.6261], ["Co", "1a", 0.0015, 0, 0.752], ["Co", "1a", 0.2444, 0, 0.5075], ["Co", "1a", 0.5018, 0, 0.2585], ["Co", "1a", 0.7463, 0, 0.0022], ["Co", "1b", 0.1236, 0.5, 0.1221], ["Co", "1b", 0.3678, 0.5, 0.8736], ["Co", "1b", 0.6161, 0.5, 0.6236], ["Co", "1b", 0.8725, 0.5, 0.3853], ["Bi", "1a", 0.2466, 0, 0.2548], ["Bi", "1a", 0.4962, 0, 0.0034], ["Bi", "1a", 0.7476, 0, 0.7519], ["Bi", "1b", 0.873, 0.5, 0.1297], ["Sb", "1a", 0.9965, 0, 0.504], ["Sb", "1b", 0.1225, 0.5, 0.876], ["Sb", "1b", 0.371, 0.5, 0.6283], ["Sb", "1b", 0.6213, 0.5, 0.3796]], "relaxed_in": "r²SCAN", "before_relaxation": {"source": "a calculated one from the Open Quantum Materials Database", "space_group": "Pm", "cell": {"a": 10.311, "b": 4.204, "c": 10.328, "beta": 109.52}, "sites": [["Ti", "1a", 0, 0, 0], ["Ti", "1a", 0.2446, 0, 0.7507], ["Ti", "1a", 0.4968, 0, 0.5038], ["Ti", "1a", 0.7463, 0, 0.2587], ["Ti", "1b", 0.122, 0.5, 0.3848], ["Ti", "1b", 0.3713, 0.5, 0.1279], ["Ti", "1b", 0.6194, 0.5, 0.8756], ["Ti", "1b", 0.8747, 0.5, 0.626], ["Co", "1a", 0.0018, 0, 0.7519], ["Co", "1a", 0.2446, 0, 0.5076], ["Co", "1a", 0.5023, 0, 0.2586], ["Co", "1a", 0.7461, 0, 0.002], ["Co", "1b", 0.1235, 0.5, 0.1219], ["Co", "1b", 0.3673, 0.5, 0.8732], ["Co", "1b", 0.6159, 0.5, 0.6231], ["Co", "1b", 0.8728, 0.5, 0.3857], ["Bi", "1a", 0.2468, 0, 0.255], ["Bi", "1a", 0.4959, 0, 0.0033], ["Bi", "1a", 0.7477, 0, 0.7517], ["Bi", "1b", 0.873, 0.5, 0.1301], ["Sb", "1a", 0.9967, 0, 0.5039], ["Sb", "1b", 0.1223, 0.5, 0.876], ["Sb", "1b", 0.371, 0.5, 0.6281], ["Sb", "1b", 0.6217, 0.5, 0.3795]]}}, "notes_on_the_results": {"notes": ["The formation energy is relative to ω-Ti (lower in r²SCAN than its usual form), ferromagnetic fcc Co (lower in r²SCAN than its usual form), rhombohedral Bi and rhombohedral Sb.", "No moments survive from a start with parallel spins.", "The band gap is direct, at Γ.", "Without spin–orbit coupling, a narrow gap in r²SCAN of a compound of Sb, Te, Hg or Tl can be too wide as well as too narrow."]}, "run_times": {"relaxation_and_ground_state": ["The learned potential PET-OMat, first guess at the structure, which DFT may not use (24 atoms): 11 s on 4 vCPUs (AMD EPYC).", "r²SCAN single point, 2 runs (24 atoms): 29 s (16 k-points) and 83 s (24 k-points, spin-polarised) on 4 vCPUs (AMD EPYC).", "r²SCAN single point (24 atoms, 100 k-points): 30 s on 16 vCPUs (AMD EPYC).", "r²SCAN relaxation (24 atoms, 24 k-points, 4 steps): 17 s on 16 vCPUs (AMD EPYC).", "r²SCAN single point with band energies, 2 runs (24 atoms, 24 k-points): 23 s (bands at 21 k-points) and 35 s (bands at 64 k-points) on 16 vCPUs (AMD EPYC).", "r²SCAN+SOC single point with band energies (24 atoms, 16 k-points, bands at 13 k-points): 53 s on 16 vCPUs (AMD EPYC).", "Together these used 50 vCPU-minutes."]}}